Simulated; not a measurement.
{"formula": "LaNiO2", "space_group": "P4/mmm", "property": "the elastic constants, and the bulk, shear and Young's moduli", "method": {"name": "small strains, starting from the crystal as relaxed in vdW-DF2", "program": "VASP 6.6.1", "run_in": "vdW-DF2", "as_run": ["VASP strained the relaxed crystal, in vdW-DF2."], "in_general": "The cell is strained slightly along each independent direction, its atoms are relaxed, and the elastic constants are read from the stresses, in the ground state's own method and magnetic order. The moduli are Hill's means for a dense polycrystal at 0 K. They say how a perfect crystal gives at first, and nothing of when it yields or breaks. Our DFT code, VASP or ABINIT gives the forces and stresses, and our own scripts fit the constants to them. Outside our DFT code they also relax the atoms, and they correct VASP's stress for its cutoff.", "caveats": ["The ground state's runs didn't search the filling of the open d or f shell, so a state of lower energy, perhaps with a gap, may have been missed."]}, "notes": ["VASP strained the relaxed crystal, in vdW-DF2."], "values": {"bulk_modulus_in_GPa": 129, "shear_modulus_in_GPa": 53, "Young's_modulus_in_GPa": 139}, "structure": {"cell": {"a": 4.072, "c": 3.447}, "sites": [["La", "1a", 0, 0, 0], ["Ni", "1d", 0.5, 0.5, 0.5], ["O", "2e", 0, 0.5, 0.5]], "relaxed_in": "vdW-DF2", "starting_structure": "a calculated one from the Materials Project"}, "notes_on_the_results": {"notes": ["Elastic constants in GPa (atoms relaxed under strains of about 2%, x along a and y in the plane of a and b): C₁₁ = 242, C₁₂ = 123, C₁₃ = 53.6, C₃₃ = 225, C₄₄ = 29.9, C₆₆ = 72.9.", "A polycrystal, by Hill's mean: bulk modulus 129 GPa, shear modulus 52.5 GPa, Young's modulus 139 GPa, Poisson's ratio 0.32."]}, "run_times": {"this_calculation": ["The learned potential PET-OMat, finite-difference Hessian to precondition DFT's relaxation, 5 runs (8 atoms): 1 s each on 4 vCPUs (AMD EPYC), summing to 5 s.", "VASP, vdW-DF2 relaxation in a fixed cell for the elastic constants, 5 runs (8 atoms, 13×13×13 k-mesh, spin-polarised, 1 step): 15 to 78 min each on 16 vCPUs (AMD EPYC), summing to 3.4 h.", "Together these used 55 vCPU-hours."]}}